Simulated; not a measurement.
{"formula": "Ba3NpZr2O9", "space_group": "P-3m1", "property": "band gap", "method": {"name": "HSE06, without phonons or spin–orbit coupling", "program": "dft", "known_error": "We have no test on such magnets, and in our tests on four magnetic dioxides of actinides HSE06 missed the measured gap by 0.3 eV on average."}, "notes": ["Whether the gap is direct is judged in the zone of the magnetic cell, which is twice as large as the crystal's primitive cell and folds its bands.", "Spin–orbit coupling, which is left out, splits a partly filled f shell, and may change this gap markedly.", "The remaining notes are on the crystal's structure and ground state.", "A partly filled 5f shell has several states in r²SCAN, and a calculation can end in one that is up to 0.1 eV per atom above the lowest, with another gap and another ranking of the magnetic orders.", "The ground state's moments on neptunium are the spins alone, without the orbital moments that spin–orbit coupling brings. The real moments on neptunium, and their order, may be quite different, or they may vanish.", "r²SCAN puts the filled 5f levels of neptunium too high and the empty ones too low, so the real gap may be much wider than r²SCAN's, as it was by 1.5 to 2 eV in our tests of three dioxides.", "r²SCAN can choose the wrong magnetic order, or give one to a crystal that really has none."], "caution": "Some of these results are doubtful; see the notes after them.", "structure": {"cell": {"a": 6.047, "c": 7.43}, "sites": [["Ba", "1a", 0, 0, 0], ["Ba", "2d", "1/3", "2/3", 0.3268], ["Np", "1b", 0, 0, 0.5], ["Zr", "2d", "1/3", "2/3", 0.8387], ["O", "3e", 0.5, 0, 0], ["O", "6i", 0.1713, 0.8287, 0.6751]], "relaxed_in": "r²SCAN", "starting_structure": "a calculated one from the Alexandria database"}, "values": {"band_gap_eV": 3.36, "gap_type": "direct", "least_direct_gap_eV": 3.36, "band_gap_with_spin_orbit_eV": null}, "ground_state": {"method": "r²SCAN", "program": "dft", "energy_above_hull_meV_per_atom": 18, "band_gap_eV": 1.72, "band_gap_with_spin_orbit_eV": 1.62, "magnetic_order": "antiferromagnetic", "kind_of_order_is_decided_in_this_method": false}, "notes_on_the_results": {"notes": ["HSE06's state is the lower of two that were found with the d or f orbitals filled differently, by 2 meV per atom.", "HSE06 with spin–orbit coupling isn't set up here for magnets. The change that the coupling makes in r²SCAN would leave a gap of 3.26 eV, but what it does to this partly filled shell there needn't hold in HSE06.", "The remaining notes are on the crystal's structure and ground state.", "The magnetic order is undecided, since the states that were compared may fill their orbitals differently.", "A run with spin–orbit coupling can settle in several states, so it was started both afresh and from the saved density of a run without the coupling. The start from the density gives the values with the coupling, since it ended 138 meV per Np atom below the fresh start, which had a gap of 1.42 eV. These starts can't rule out a still lower state. Each run that read the density was on the DFT code, and its time includes a repeat of the run that saved it."]}, "run_times": {"this_property": ["HSE06 single point with band energies, 2 runs (30 atoms, 18 k-points, bands at 9 k-points, spin-polarised): 22 to 44 min each on 16 vCPUs (Intel Xeon).", "PBEsol+U single point, 2 runs (30 atoms, 8 k-points, spin-polarised): 82 to 89 s each on 4 vCPUs (Intel Xeon).", "PBEsol+U search for the lowest filling of the orbitals (30 atoms, 8 k-points, spin-polarised, light settings): 9.4 min on 4 vCPUs (Intel Xeon).", "Together these used 19 vCPU-hours."]}}